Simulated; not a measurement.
{"formula": "LiMnFeF6", "space_group": "P321", "property": "phonon spectrum", "method": {"name": "harmonic phonons by finite displacements in r²SCAN+U", "program": "The DFT code for the forces and phonopy 4.13 for the interpolation, with our own scripts for the force constants and sums", "known_error": "In our tests of r²SCAN on magnetic insulators, mostly with a U, the highest optical frequency at Γ, without any longitudinal shift, was typically 1% from the measured one and at worst 35% (17 crystals), and the entropy, which lacks the spins' part, up to 22% too low (4)."}, "notes": ["The force constants are from frozen waves at 6 distinct wavevectors, on a superlattice that is at least 17 Å across.", "The LO–TO splitting is from Born charges and ε∞ found by perturbation theory with PBEsol+U, on the crystal as relaxed in PBEsol+U, with a U of 3.5 eV on Fe and 3.9 eV on Mn, so the longitudinal modes and the highest frequency are less sure than the rest.", "The optical frequencies at Γ are without the shift of the longitudinal modes.", "The sums over the modes are given whether or not the crystal survives to each temperature, and leave out anharmonicity, thermal expansion and the spins' part.", "The forces are those of its calculated ferrimagnetic order at 0 K.", "An instability between the calculated wavevectors could be missed, as could a weak one to a uniform strain.", "The Debye temperature is that of a Debye spectrum with the same mean frequency, and can lie far from the usual one, which rests on the sound waves.", "The dispersion's lines are in the reciprocal axes of the conventional cell, and run from Γ up to the wave that doubles the primitive cell. A point with * is interpolated, which is least sure for the lowest branches, and can make a real mode imaginary. At ζ = 0 the longitudinal modes have their shift for that direction.", "The remaining notes are on the crystal's structure and ground state.", "In our tests on five chlorides and bromides, the gap in r²SCAN with a U was up to 1.5 eV too narrow. We have tested no fluoride, whose gap may be several eV too narrow.", "r²SCAN+U can choose the wrong magnetic order, or give one to a crystal that really has none."], "caution": "The crystal's structure or ground state is in some doubt; see the notes after the results.", "values": {"has_imaginary_modes": false, "highest_frequency_cm-1": 577, "optical_frequencies_at_gamma_cm-1": [90, 94, 94, 101, 113, 113, 114, 127, 127, 128, 128, 133, 134, 152, 152, 160, 160, 169, 182, 182, 203, 204, 204, 210, 213, 213, 222, 222, 222, 232, 232, 236, 238, 257, 257, 257, 258, 264, 264, 272, 272, 272, 283, 283, 289, 289, 293, 304, 307, 307, 329, 329, 331, 335, 354, 368, 368, 375, 375, 381, 395, 395, 404, 404, 425, 425, 448, 455, 467, 468, 468, 510, 510, 516, 539, 541, 547, 547], "highest_longitudinal_frequency_at_gamma_cm-1": 577, "frequencies_at_zone_boundary_cm-1": {"M": [58, 61, 66, 66, 77, 93, 107, 109, 109, 125, 126, 128, 130, 134, 140, 148, 156, 164, 164, 174, 177, 179, 180, 186, 194, 195, 199, 204, 212, 214, 216, 224, 224, 230, 237, 238, 251, 253, 254, 260, 264, 270, 272, 274, 281, 285, 288, 296, 299, 302, 308, 315, 315, 319, 321, 328, 361, 365, 368, 370, 380, 382, 389, 401, 404, 408, 421, 423, 431, 450, 457, 460, 480, 484, 484, 519, 533, 538, 558, 565, 571], "A": [71, 85, 85, 92, 92, 102, 102, 104, 125, 126, 128, 128, 132, 132, 135, 145, 145, 152, 152, 155, 155, 157, 180, 187, 187, 187, 205, 205, 205, 213, 213, 223, 223, 227, 241, 252, 252, 256, 258, 260, 260, 266, 266, 272, 281, 287, 287, 307, 307, 308, 312, 318, 332, 332, 338, 338, 340, 349, 358, 358, 361, 379, 379, 396, 396, 416, 416, 439, 439, 460, 479, 479, 486, 486, 492, 505, 505, 512, 531, 539, 569], "L": [78, 82, 86, 88, 100, 108, 108, 111, 116, 122, 123, 126, 129, 131, 143, 144, 147, 151, 154, 156, 158, 162, 172, 177, 182, 196, 200, 201, 205, 207, 215, 222, 229, 236, 243, 245, 250, 261, 261, 263, 267, 273, 275, 277, 281, 283, 292, 292, 294, 300, 302, 319, 320, 332, 335, 340, 340, 348, 356, 367, 370, 379, 382, 404, 406, 417, 422, 425, 440, 467, 472, 476, 484, 485, 500, 500, 510, 526, 535, 536, 542]}, "dispersion_cm-1": {"(ζ, 0, 0)": {"ζ = 0": [0, 0, 0, 90, 94, 95, 101, 113, 114, 114, 127, 128, 128, 128, 133, 134, 152, 156, 160, 161, 169, 182, 185, 203, 204, 204, 210, 213, 214, 222, 222, 227, 232, 232, 236, 238, 257, 257, 258, 262, 264, 269, 272, 272, 276, 283, 289, 289, 293, 297, 304, 307, 322, 329, 331, 335, 347, 354, 368, 375, 375, 376, 381, 395, 396, 404, 421, 425, 425, 448, 455, 467, 468, 510, 510, 516, 539, 541, 547, 547, 574], "ζ = 1/4*": [32, 34, 59, 82, 85, 88, 97, 110, 117, 120, 125, 126, 130, 134, 142, 147, 152, 154, 161, 163, 170, 183, 186, 196, 198, 203, 207, 208, 210, 219, 219, 221, 229, 231, 238, 241, 248, 256, 259, 260, 267, 269, 269, 275, 278, 284, 286, 290, 298, 299, 308, 311, 317, 323, 327, 330, 355, 364, 369, 371, 377, 378, 385, 396, 403, 404, 421, 424, 426, 449, 456, 464, 472, 497, 499, 517, 536, 539, 554, 557, 573], "ζ = 1/2": [58, 61, 66, 66, 77, 93, 107, 109, 109, 125, 126, 128, 130, 134, 140, 148, 156, 164, 164, 174, 177, 179, 180, 186, 194, 195, 199, 204, 212, 214, 216, 224, 224, 230, 237, 238, 251, 253, 254, 260, 264, 270, 272, 274, 281, 285, 288, 296, 299, 302, 308, 315, 315, 319, 321, 328, 361, 365, 368, 370, 380, 382, 389, 401, 404, 408, 421, 423, 431, 450, 457, 460, 480, 484, 484, 519, 533, 538, 558, 565, 571]}, "(ζ, ζ, 0)": {"ζ = 0": [0, 0, 0, 90, 94, 95, 101, 113, 114, 114, 127, 128, 128, 128, 133, 134, 152, 156, 160, 161, 169, 182, 185, 203, 204, 204, 210, 213, 214, 222, 222, 227, 232, 232, 236, 238, 257, 257, 258, 262, 264, 269, 272, 272, 276, 283, 289, 289, 293, 297, 304, 307, 322, 329, 331, 335, 347, 354, 368, 375, 375, 376, 381, 395, 396, 404, 421, 425, 425, 448, 455, 467, 468, 510, 510, 516, 539, 541, 547, 547, 574], "ζ = 1/3*": [60, 62, 62, 74, 84, 84, 113, 116, 116, 120, 120, 123, 134, 134, 138, 149, 159, 159, 165, 177, 177, 179, 180, 188, 188, 200, 200, 202, 202, 216, 216, 223, 223, 236, 239, 239, 246, 246, 258, 264, 265, 265, 266, 277, 277, 290, 290, 298, 305, 305, 313, 313, 313, 317, 319, 319, 364, 365, 365, 372, 378, 378, 400, 403, 403, 408, 425, 428, 428, 451, 458, 458, 480, 480, 480, 519, 535, 535, 564, 567, 567], "ζ = 1/2": [58, 61, 66, 66, 77, 93, 107, 109, 109, 125, 126, 128, 130, 134, 140, 148, 156, 164, 164, 174, 177, 179, 180, 186, 194, 195, 199, 204, 212, 214, 216, 224, 224, 230, 237, 238, 251, 253, 254, 260, 264, 270, 272, 274, 281, 285, 288, 296, 299, 302, 308, 315, 315, 319, 321, 328, 361, 365, 368, 370, 380, 382, 389, 401, 404, 408, 421, 423, 431, 450, 457, 460, 480, 484, 484, 519, 533, 538, 558, 565, 571]}, "(0, 0, ζ)": {"ζ = 0": [0, 0, 0, 90, 94, 94, 101, 113, 113, 116, 127, 127, 128, 128, 134, 137, 152, 152, 160, 160, 180, 182, 182, 203, 204, 204, 213, 213, 218, 222, 222, 222, 232, 232, 236, 243, 257, 257, 257, 258, 264, 264, 272, 272, 283, 283, 289, 289, 291, 296, 304, 307, 307, 329, 329, 333, 335, 368, 368, 371, 375, 375, 381, 395, 395, 404, 404, 425, 425, 455, 457, 468, 468, 510, 510, 516, 539, 539, 547, 547, 577], "ζ = 1/4": [52, 53, 80, 91, 93, 100, 101, 111, 115, 115, 118, 119, 128, 131, 135, 143, 148, 148, 153, 170, 171, 179, 180, 186, 197, 198, 199, 210, 210, 215, 221, 222, 228, 232, 234, 245, 248, 253, 262, 264, 267, 270, 272, 277, 284, 285, 287, 292, 292, 305, 310, 318, 321, 324, 333, 338, 340, 362, 362, 362, 366, 379, 384, 393, 396, 404, 410, 420, 443, 457, 470, 472, 478, 497, 501, 515, 517, 535, 538, 539, 576], "ζ = 1/2": [71, 85, 85, 92, 92, 102, 102, 104, 125, 126, 128, 128, 132, 132, 135, 145, 145, 152, 152, 155, 155, 157, 180, 187, 187, 187, 205, 205, 205, 213, 213, 223, 223, 227, 241, 252, 252, 256, 258, 260, 260, 266, 266, 272, 281, 287, 287, 307, 307, 308, 312, 318, 332, 332, 338, 338, 340, 349, 358, 358, 361, 379, 379, 396, 396, 416, 416, 439, 439, 460, 479, 479, 486, 486, 492, 505, 505, 512, 531, 539, 569]}}, "density_of_states": {"bin_width_cm-1": 40, "percent_of_modes": [0, 3, 8, 12, 9, 10, 12, 10, 7, 7, 6, 5, 5, 5, 1]}, "mean_frequency_cm-1": 279, "mean_frequency_by_element_cm-1": {"Li": 312, "Mn": 199, "Fe": 278, "F": 287}, "debye_temperature_of_the_mean_frequency_K": 535, "widest_gap_cm-1": 0, "zero_point_energy_meV_per_atom": 51.8, "vibrational_free_energy_meV_per_atom": {"50 K": 52, "100 K": 50, "200 K": 39, "298 K": 19, "600 K": -80, "1000 K": -269}, "vibrational_entropy_J_per_K_mol_atoms": {"50 K": 1.4, "100 K": 5.7, "200 K": 15.3, "298 K": 23.1, "600 K": 38.9, "1000 K": 51.3}, "isochoric_heat_capacity_J_per_K_mol_atoms": {"50 K": 3.3, "100 K": 9.7, "200 K": 17.8, "298 K": 21.1, "600 K": 23.9, "1000 K": 24.5}, "isochoric_specific_heat_at_298_K_J_per_g_K": 0.818, "mean_on_site_force_constant_N_per_m": {"Li": 42, "Mn": 162, "Fe": 345, "F": 112}, "rms_displacement_along_one_axis_at_298_K_Å": {"Li": 0.134, "Mn": 0.093, "Fe": 0.088, "F": 0.112}, "rms_displacement_along_one_axis_at_0_K_Å": {"Li": 0.093, "Mn": 0.045, "Fe": 0.042, "F": 0.064}, "rms_displacement_by_axis_at_298_K_Å": {"Li": {"c": 0.139, "perpendicular to c": 0.131}, "Mn": {"c": 0.091, "perpendicular to c": 0.094}, "Fe": {"c": 0.094, "perpendicular to c": 0.085}, "F": {"c": 0.116, "perpendicular to c": 0.11}}}, "structure": {"cell": {"a": 8.715, "c": 4.721}, "sites": [["Li", "3e", 0.2959, 0, 0], ["Mn", "3f", 0.6367, 0, 0.5], ["Fe", "1b", 0, 0, 0.5], ["Fe", "2d", "1/3", "2/3", 0.9997], ["F", "6g", 0.0993, 0.8849, 0.7271], ["F", "6g", 0.1213, 0.5415, 0.7697], ["F", "6g", 0.2213, 0.7689, 0.2265]], "relaxed_in": "r²SCAN+U (U = 1.7 eV on Mn and 2.5 eV on Fe)", "starting_structure": "a calculated one from the Materials Project"}, "ground_state": {"method": "r²SCAN+U", "program": "dft", "energy_above_hull_meV_per_atom": 12, "magnetic_order": "ferrimagnetic"}, "notes_on_the_results": {"notes": ["The zone's boundary is listed only where a wave doubles the cell. The softest mode there has 48% of its kinetic energy on F, 26% on Mn and 24% on Fe, and moves the atoms mostly perpendicular to c.", "The spectrum has no gap wider than 6 cm⁻¹.", "The remaining notes are on the crystal's structure and ground state.", "The crystal lies 12 meV per atom above another structure of this formula, one from the Materials Project in space group P321 too but with its atoms arranged differently."]}, "run_times": {"this_property": ["r²SCAN+U single point, 184 runs (spin-polarised): from 25 s (27 atoms, 96 k-points) to 7.8 min (108 atoms, 24 k-points) on 16 vCPUs, summing to 7.9 h.", "PBEsol+U single point, 2 runs (27 atoms, spin-polarised): 13 s (36 k-points) and 2.0 min (180 k-points) on 4 vCPUs.", "PBEsol+U relaxation (27 atoms, 36 k-points, spin-polarised, 6 steps): 62 s on 4 vCPUs (Intel Xeon Platinum 8488C).", "PBEsol+U single point with band energies, 3 runs (27 atoms, 180 k-points, spin-polarised): from 2.2 min (bands at 55 k-points) to 3.1 min (bands at 42 k-points) on 4 vCPUs, summing to 7.8 min.", "PBEsol+U DFPT permittivity and Born charges with their ground state (27 atoms, 45 k-points, further k-points of its own for the field's response, spin-polarised): 3.0 min on 4 vCPUs (Intel Xeon 6975P-C).", "phonopy, phonon spectrum and thermal properties from given force constants (27 atoms): 9 s on 4 vCPUs (AMD EPYC).", "phonopy, phonon density of states from given force constants (27 atoms): 4 s on 4 vCPUs (AMD EPYC).", "phonopy, phonon dispersion from given force constants (27 atoms): 2 s on 4 vCPUs (AMD EPYC).", "Together these used 127 vCPU-hours."]}}